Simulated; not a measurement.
{"formula": "MgSe", "space_group": "P6_3mc", "property": "Pockels effect", "method": {"name": "r²SCAN perturbation theory for χ⁽²⁾, the Raman tensors and the Born charges, and r²SCAN+rVV10 finite displacements for the vibrations at Γ, in a clamped cell at 0 K and at low optical frequency", "program": "The DFT code, with our own scripts for combining those by Veithen, Gonze and Ghosez's formula", "known_error": "In our tests on ten bulk crystals with gaps over 1.5 eV in r²SCAN, a main entry was typically 16% from the measured one and 0.6 to 1.3 times it, but three or four times off against films of AlN and GaN, and other entries were rougher."}, "notes": ["r is in Voigt's notation, with x along a and z along c. Symmetry gives the entries that aren't listed, and all change sign in the inverted crystal.", "Each largest value is over all polarisations of the light and directions of the field. The field's sense, which isn't given, is the one that makes r positive, and its parts' signs follow that.", "A field E changes the refractive index n by −n³rE/2.", "The remaining notes are on the crystal's structure and ground state.", "A real form can lie above another if it is made at high pressure or temperature. DFT can also misrank two forms, as r²SCAN puts rutile above anatase, and hcp Co above bcc.", "The gap in r²SCAN+rVV10 is typically 20 to 30% too narrow, by our tests."], "caution": "Some of these results are doubtful; see the notes after them.", "structure": {"cell": {"a": 4.208, "c": 6.791}, "sites": [["Mg", "2b", "1/3", "2/3", 0], ["Se", "2b", "1/3", "2/3", 0.3787]], "relaxed_in": "r²SCAN+rVV10", "starting_structure": "a calculated one from the Materials Project"}, "values": {"largest_r_pm_per_V": 1.02, "largest_n3r_pm_per_V": 9.11, "largest_n3r_over_the_permittivity_along_the_field_pm_per_V": 1.3, "of_the_largest_r": {"light_polarised": "along c", "field": "along c", "electrons_part_pm_per_V": -0.29, "ions_part_pm_per_V": 1.31, "clamped_permittivity_along_the_field": 7.0, "vibrations_that_give_most": [{"frequency_cm-1": 268, "part_pm_per_V": 1.31, "kinetic_energy": "76% on Mg and 24% on Se"}]}, "r_pm_per_V": {"r33": 1.02, "r13": -0.14, "r51": -0.07}, "electrons_parts_pm_per_V": {"r33": -0.29, "r13": 0.35, "r51": 0.34}, "ions_parts_pm_per_V": {"r33": 1.31, "r13": -0.48, "r51": -0.41}, "refractive_indices_for_light_polarised": {"across c": 2.05, "along c": 2.074}}, "measured": ["Measured on MgSe (rock salt, Fm-3m): refractive index 2.44 (at 589 nm).", "Measured on MgSe (halite type, Fm-3m): refractive index 2.48 (at 589 nm).", "Measured on MgSe (phase not stated): refractive index 2.42 (at 589 nm)."], "ground_state": {"method": "r²SCAN+rVV10", "program": "dft", "energy_above_hull_meV_per_atom": 19, "magnetic_order": "none"}, "notes_on_the_results": {"notes": ["The electrons' response keeps r²SCAN's own gap, which is about 3.4 eV on its k-mesh, though a mesh can miss the band edges. The cell is clamped, as above its acoustic resonances, so the part that a piezoelectric strain adds is left out.", "The product n³r is largest for about the same light and field as r.", "The ratio of n³r to the clamped permittivity along the field is largest for about the same light and field as r.", "The k-points, the basis and the real-space grids leave an error of up to about 6% of the largest entry of χ⁽²⁾ or of the Raman tensors. That is the program's own bound, whose part from the k-points was 2 to 25 times the true error in our tests.", "The remaining notes are on the crystal's structure and ground state.", "The crystal lies 19 meV per atom above another structure of this formula, a measured one (COD 9008673) in space group Fm-3m."]}, "run_times": {"this_property": ["r²SCAN DFPT Raman tensors and χ⁽²⁾ with their ground state, 2 runs (4 atoms, 48 k-points, 600-point k-mesh for the field's response in a reduced basis): 2.2 to 5.3 min each on 16 vCPUs.", "r²SCAN+rVV10 finite-difference Γ-point phonons with their ground state (4 atoms, 144 k-points): 52 s on 4 vCPUs (AMD EPYC).", "r²SCAN DFPT permittivity and Born charges with their ground state (4 atoms, 144 k-points, 144-point k-mesh for the field's response in a reduced basis): 90 s on 4 vCPUs (Intel Xeon).", "Together these used 2.2 vCPU-hours."]}}